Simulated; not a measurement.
{"formula": "Ba5Cr5O14", "space_group": "C2/m", "property": "pair of antisites", "of": {"defect": "Ba and Cr on each other's sites", "ends_as": "another defect, in which an exchanged atom lies far from the site that it was given", "charge": 0}, "method": {"name": "r²SCAN+U (U = 1 eV on Cr) supercell, relaxed in a fixed cell", "program": "dft", "known_error": "It wasn't checked against measurement; in our tests larger cells changed it by up to 0.52 eV, and may change it by more where the two atoms aren't neighbours or leave their sites."}, "notes": ["Two nearby atoms of unlike elements, from among Ba and Cr, were exchanged in a ferrimagnetic supercell of 96 atoms that repeats every 11.5 Å, and all atoms were relaxed in the fixed cell.", "Only the neutral defect was calculated, though in a crystal with a gap a charged one may cost less.", "An element's sites are numbered in the order in which the structure lists them.", "The remaining notes are on the crystal's structure and ground state.", "In our tests on oxides, the gap in r²SCAN with a U missed measured ones by 0.5 eV on average, and was about as often too wide as too narrow.", "r²SCAN+U can choose the wrong magnetic order, or give one to a crystal that really has none.", "With a U, an order of the d orbitals can distort a crystal far more than it really does."], "caution": "Some of these results are doubtful; see the notes after them.", "values": {"energy_to_exchange_two_nearby_atoms_eV": 4.54}, "structure": {"cell": {"a": 9.958, "b": 5.726, "c": 11.945, "beta": 90.3}, "sites": [["Ba", "2a", 0, 0, 0], ["Ba", "4i", 0.332, 0, 0.5781], ["Ba", "4i", 0.3346, 0, 0.2304], ["Cr", "2c", 0, 0, 0.5], ["Cr", "4i", 0.0038, 0, 0.2899], ["Cr", "4i", 0.332, 0, 0.8665], ["O", "4i", 0.1529, 0, 0.3972], ["O", "4i", 0.1658, 0, 0.8064], ["O", "4i", 0.3324, 0, 0.008], ["O", "8j", 0.0723, 0.2241, 0.6004], ["O", "8j", 0.0842, 0.2498, 0.1918]], "relaxed_in": "r²SCAN+U (U = 1 eV on Cr)", "starting_structure": "a calculated one from the Materials Project"}, "ground_state": {"method": "r²SCAN+U", "program": "dft", "energy_above_hull_meV_per_atom": 0, "magnetic_order": "ferrimagnetic"}, "notes_on_the_results": {"notes": ["Those differ slightly, which adds to the error of any difference between the runs, and can by itself fail a check.", "The cheapest pair that stays exchanged is Ba1–Cr3 (3.68 Å), whose exchange takes 4.54 eV.", "The exchanged Cr ends 1.4 Å and the exchanged Ba ends 1.0 Å from the site that it was given, so the energy is that of what the swap turns into, and not of a plain pair of antisites. The distances that shorten by 0.4 Å or more, to under 3.6 Å, are 1 Cr–O from 3.63 to 1.77 Å, 1 Ba–Cr from 4.30 to 3.25 Å, 2 Cr–O from 2.84 to 1.92 Å, 1 Cr–O from 3.66 to 1.89 Å, 1 Cr–O from 3.31 to 1.90 Å, 1 Cr–Cr from 3.46 to 2.62 Å and 24 more, which may include new bonds. In all, 1 Cr, 1 Ba and 4 O move by 1.0 to 2.2 Å.", "The exchanged atoms' moments: Cr +2.3 μB, against +1.4 on its own site. Each is counted in a sphere whose size follows the atom's shortest bond, so part of a change can come from that. The crystal's gap in r²SCAN+U is 0.21 eV, and the swap leaves no level deep in it, and no free electrons or holes.", "With a U, electrons can settle in several states. Those beside the swap weren't fully searched, and no start moved an electron between atoms, so a lower state may have been missed.", "A learned potential (PET-OMat) gave DFT its first guesses, and found no other low minimum by pushing the atoms around this pair, leaving aside any in which it goes back. Also relaxed: Ba3–Cr3 (3.50 Å), 0.43 eV higher; Ba3–Cr2 (6.65 Å), 1.25 eV higher; another Ba3–Cr2 (6.65 Å), 1.25 eV higher; Ba3–Cr2 (6.66 Å) from its first guess, 1.60 eV higher; another Ba3–Cr2 (6.66 Å) from its first guess, 1.60 eV higher; Ba3–Cr2 (6.60 Å), 1.65 eV higher; another Ba3–Cr2 (6.60 Å), 1.65 eV higher; Ba3–Cr2 (6.66 Å) from a pushed guess, 1.79 eV higher; another Ba3–Cr2 (6.66 Å) from a pushed guess, 1.79 eV higher; Ba3–Cr2 (3.37 Å), 2.62 eV higher. Ba3–Cr2 (3.40 Å), Ba2–Cr1 (3.43 Å) and Ba2–Cr1 (3.45 Å) don't count, since on relaxing one of the two atoms goes back to its own site. Further pairs were relaxed only with that potential, which puts Ba1–Cr2 (3.46 Å), Ba2–Cr2 (3.65 Å), Ba2–Cr2 (3.70 Å) and 7 more higher, though it can misrank them.", "The remaining notes are on the crystal's structure and ground state.", "The crystal's structure is within 0.1 Å of space group P-3m1.", "The crystal's relaxation began in space group P-3m1 with 24 atoms in the primitive cell, and didn't keep that symmetry."]}, "run_times": {"this_property": ["The learned potential PET-OMat, relaxations of a supercell with an antisite pair, 2 runs (96 atoms): 3.5 min (14 defect positions) and 4.2 min (8 defect positions) on 16 vCPUs.", "r²SCAN+U relaxation in a fixed cell, 18 runs (96 atoms, 9 k-points, spin-polarised): from 4.4 min (17 steps) to 27 min (13 steps) on 16 vCPUs, summing to 3.9 h.", "r²SCAN+U single point, 36 runs (spin-polarised): from 18 s (24 atoms, 36 k-points) to 11 min (96 atoms, 9 k-points) on 16 vCPUs, summing to 2.3 h.", "r²SCAN+U single point (96 atoms, 9 k-points, spin-polarised): 12 min on 16 vCPUs (Intel Xeon).", "Together these used 104 vCPU-hours.", "Its runs, timed or not, include those on the perfect crystal."]}}